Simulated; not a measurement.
{"formula": "C10H12IN5O3", "space_group": "P2_1", "property": "relaxed structure and formation energy", "method": {"name": "r²SCAN+rVV10", "program": "dft", "known_error": "On molecular and organic crystals with hydrogen in our tests, none with a Hubbard U, it put 14 formation energies 0.1 eV per atom below their measured enthalpies, and made volumes 5% too small, on average. Its competing phases and elements may have used any of our builds. Put on one zero, their energies agreed within 0.13 meV per atom in nine of ten, but about one magnetic run in fifty ended in another state."}, "notes": ["The values with spin–orbit coupling rest on a further run, with no atom moved. All the others leave it out.", "The hull is built from a list of measured and predicted phases of these elements, in the same method. Most of those were relaxed by a learned potential and then loosely by DFT, which in a few left the potential's cell as it was.", "The formation energy leaves out zero-point energy, which matters with so much hydrogen, and in our tests those of compounds rich in N–H bonds lay 0.06 to 0.19 eV per atom below their measured enthalpies.", "The cohesive energy is relative to free atoms, and not to free molecules.", "An organic compound can lie far above the hull and still keep, since its bonds change only over high barriers.", "The groups are judged by their atoms' distances, and leave out bonds to metals.", "A label such as C1 counts that element's sites, in the structure's order.", "The formation energy is relative to graphite, H₂ molecules, O₂ molecules, N₂ molecules and solid I₂.", "Our list of phases has no other structure of this formula, so none was compared.", "In a crystal of molecules, the gap in r²SCAN+rVV10 was typically 35 to 45% narrower than by G₀W₀ in our tests."], "structure": {"cell": {"a": 9.127, "b": 7.032, "c": 9.678, "beta": 110.14}, "sites": [["C", "2a", 0.0213, 0, 0.1892], ["C", "2a", 0.0274, 0.5664, 0.3086], ["C", "2a", 0.1157, 0.0613, 0.3447], ["C", "2a", 0.1392, 0.7246, 0.307], ["C", "2a", 0.1595, 0.873, 0.4296], ["C", "2a", 0.2651, 0.4453, 0.9538], ["C", "2a", 0.3413, 0.4376, 0.7592], ["C", "2a", 0.3985, 0.4237, 0.9146], ["C", "2a", 0.4052, 0.4187, 0.1906], ["C", "2a", 0.456, 0.9097, 0.9694], ["H", "2a", 0.0254, 0.096, 0.1022], ["H", "2a", 0.0542, 0.1595, 0.3921], ["H", "2a", 0.0855, 0.1248, 0.6955], ["H", "2a", 0.0784, 0.4919, 0.4143], ["H", "2a", 0.0794, 0.8417, 0.4886], ["H", "2a", 0.0883, 0.4404, 0.1532], ["H", "2a", 0.2224, 0.129, 0.3425], ["H", "2a", 0.2527, 0.663, 0.3188], ["H", "2a", 0.2148, 0.9006, 0.9078], ["H", "2a", 0.3228, 0.8878, 0.6319], ["H", "2a", 0.3161, 0.8973, 0.0942], ["H", "2a", 0.4121, 0.4109, 0.3047], ["O", "2a", -0.001, 0.4394, 0.1884], ["O", "2a", 0.0887, 0.8256, 0.1687], ["O", "2a", 0.315, 0.8714, 0.529], ["N", "2a", 0.1432, 0.4751, 0.8279], ["N", "2a", 0.1899, 0.4679, 0.7078], ["N", "2a", 0.2627, 0.4387, 0.0918], ["N", "2a", 0.32, 0.901, 0.9912], ["N", "2a", 0.4576, 0.9076, 0.8302], ["I", "2a", 0.4686, 0.4101, 0.6201]], "relaxed_in": "r²SCAN+rVV10", "before_relaxation": {"source": "a measured one from the Crystallography Open Database", "space_group": "P2_1", "cell": {"a": 9.259, "b": 7.279, "c": 9.767, "beta": 110.29}, "sites": [["C", "2a", 0.0137, 0, 0.1842], ["C", "2a", 0.0286, 0.5781, 0.3086], ["C", "2a", 0.1087, 0.0604, 0.3387], ["C", "2a", 0.1339, 0.7357, 0.3035], ["C", "2a", 0.1511, 0.8797, 0.4225], ["C", "2a", 0.2719, 0.4515, 0.9564], ["C", "2a", 0.3455, 0.4422, 0.7626], ["C", "2a", 0.4024, 0.4299, 0.9169], ["C", "2a", 0.4091, 0.4238, 0.1913], ["C", "2a", 0.4535, 0.9131, 0.9673], ["H", "2a", 0.0235, 0.0904, 0.1136], ["H", "2a", 0.0486, 0.138, 0.3796], ["H", "2a", 0.0695, 0.1279, 0.6939], ["H", "2a", 0.0736, 0.5132, 0.4003], ["H", "2a", 0.0794, 0.8537, 0.474], ["H", "2a", 0.0845, 0.4226, 0.1837], ["H", "2a", 0.2001, 0.1267, 0.3402], ["H", "2a", 0.236, 0.6853, 0.3167], ["H", "2a", 0.2369, 0.8744, 0.9176], ["H", "2a", 0.3086, 0.9294, 0.5999], ["H", "2a", 0.3201, 0.9268, 0.0755], ["H", "2a", 0.4142, 0.4138, 0.2878], ["O", "2a", 0.0021, 0.451, 0.1918], ["O", "2a", 0.078, 0.8302, 0.1637], ["O", "2a", 0.3063, 0.8815, 0.5232], ["N", "2a", 0.1502, 0.4784, 0.8313], ["N", "2a", 0.1948, 0.4699, 0.7106], ["N", "2a", 0.2688, 0.4467, 0.0941], ["N", "2a", 0.3194, 0.9035, 0.9888], ["N", "2a", 0.4538, 0.9128, 0.8298], ["I", "2a", 0.4692, 0.4185, 0.6237]]}}, "values": {"formation_energy_eV_per_atom": -0.201, "energy_above_hull_meV_per_atom": 267, "cohesive_energy_eV_per_atom": 4.69, "band_gap_eV": 3.51, "gap_is_direct": true, "least_direct_gap_eV": 3.51, "density_g_per_cm3": 2.15, "volume_Å3_per_atom": 9.4, "magnetic_order": "none", "formation_energy_with_spin_orbit_eV_per_atom": -0.201, "band_gap_with_spin_orbit_eV": 3.48, "least_direct_gap_with_spin_orbit_eV": 3.48, "covalent_groups_of_non_metals_per_formula_unit": {"C10H12IN5O3": 1}, "dimensions_of_bonding": 0, "is_polar": true, "nearest_neighbours_Å": {"H–O": 0.98, "H–N": 1.01, "C–H": 1.09, "C–N": 1.32, "C–C": 1.4, "C–O": 1.41, "C–I": 2.07}, "neighbours": {"C1": "1 H at 1.09 Å, 1 O at 1.42 Å, 1 N at 1.46 Å and 1 C at 1.52 Å", "C2": "2 H at 1.10 Å (108° apart), 1 O at 1.42 Å and 1 C at 1.51 Å (O–C–C 113°)", "C3": "2 H at 1.09 Å (109° apart) and 2 C at 1.52 and 1.54 Å (C–C–C 104°)", "C4 and C5": "1 H at 1.09 Å, 1 O at 1.41 to 1.44 Å and 2 C at 1.51 to 1.54 Å", "C6 and C10": "2 N at 1.33 to 1.35 Å and 1 C at 1.40 to 1.42 Å", "C7": "1 N at 1.32 Å, 1 C at 1.41 Å (N–C–C 112°) and 1 I at 2.07 Å", "C8": "3 C (1 at 1.40, 1 at 1.41 and 1 at 1.42 Å)", "C9": "1 H at 1.09 Å and 2 N at 1.33 and 1.34 Å (N–C–N 129°)", "H1, H2, H3, H4, H5, H7, H8 and H12": "1 C at 1.09 to 1.10 Å", "H6 and H10": "1 O at 0.98 to 0.99 Å, facing 1 N at 1.88 to 1.89 Å (O–H···N 146 to 178°)", "H9": "1 N at 1.02 Å, facing 1 O at 1.87 Å (N–H···O 159°)", "H11": "1 N at 1.01 Å, facing 1 O at 2.47 Å (N–H···O 128°)", "O1 and O3": "1 H at 0.98 to 0.99 Å and 1 C at 1.41 to 1.42 Å", "O2": "2 C at 1.42 and 1.44 Å (108° apart)", "N1": "2 C at 1.35 and 1.46 Å and 1 N at 1.37 Å", "N2": "1 C at 1.32 Å and 1 N at 1.37 Å (C–N–N 106°)", "N3 and N5": "2 C at 1.33 to 1.35 Å (112 to 119° apart)", "N4": "2 H at 1.01 and 1.02 Å (116° apart) and 1 C at 1.33 Å", "I": "1 C at 2.07 Å"}, "lowest_mixture_of_other_formulas": [{"formula": "NH4CH2O2N", "space_group": "Ibam", "share_of_atoms": 0.399, "formation_energy_eV_per_atom": -0.731, "structure_is_from": "the Materials Project"}, {"formula": "C", "share_of_atoms": 0.278}, {"formula": "NH4I", "space_group": "P4/nmm", "share_of_atoms": 0.194, "formation_energy_eV_per_atom": -0.499, "structure_is_from": "the Materials Project"}, {"formula": "NH4HCO3", "space_group": "Pccn", "share_of_atoms": 0.081, "formation_energy_eV_per_atom": -0.965, "structure_is_from": "the Materials Project"}, {"formula": "N2", "space_group": "P4_2/mnm", "share_of_atoms": 0.048, "formation_energy_eV_per_atom": -0.047, "structure_is_from": "the Materials Project"}], "energy_above_that_mixture_meV_per_atom": 267}, "measured": ["Measured at an unlisted temperature: a = 9.259 Å, b = 7.279 Å, c = 9.767 Å and β = 110.29° (Seela et al., Acta Crystallographica C, 2000; COD 2010825). The relaxed volume is 5.5% smaller. In the measured cell, the relaxed fractional coordinates put every atom but H within 0.10 Å of its measured place, and every H within 0.40 Å. A measured place of H is often rough, above all where it was found with X-rays, which hardly see H and put it too near the atom that it is bonded to."], "notes_on_the_results": {"notes": ["DFT reaches this structure both by itself and after a learned potential has taken the relaxation's first steps. No distortion of lower symmetry was looked for, except any that an order of spins or orbitals brings, so the crystal may be unstable against one.", "Its volume ends 6% smaller than in the measured structure from which it began. The calculation leaves out thermal and zero-point expansion.", "The strongest bonds, judged by their lengths, form separate C₁₀H₁₂O₃N₅I groups, and the shortest contact between those is H–O at 1.87 Å. Between atoms other than H it is O–N at 2.76 Å.", "No moments survive from a start with parallel spins.", "The band gap is direct, at the zone-boundary point k = (0, 0, 0.5). The conduction bands are as low at a point near k = (0.04, 0.33, −0.51), to within 0.01 eV. Here k is in the reciprocal axes of the conventional cell."]}, "run_times": {"relaxation_and_ground_state": ["The learned potential PET-MAD, first guess at the structure, which DFT may not use (62 atoms): 51 s on 4 vCPUs (AMD EPYC).", "r²SCAN+rVV10 single point, 3 runs (62 atoms): from 11 s (18 k-points) to 47 s (3×3×3 k-mesh, spin-polarised) on 16 vCPUs (Intel Xeon), summing to 1.7 min.", "r²SCAN+rVV10 relaxation, 5 runs (62 atoms): from 29 s (24 k-points, 2 steps) to 74 s (18 k-points, 11 steps) on 16 vCPUs (Intel Xeon), summing to 4.5 min.", "r²SCAN+rVV10 single point with band energies, 2 runs (62 atoms, 24 k-points): 55 s (bands at 38 k-points) and 96 s (bands at 70 k-points) on 16 vCPUs (Intel Xeon).", "r²SCAN+rVV10+SOC single point with band energies (62 atoms, 18 k-points, bands at 13 k-points): 85 s on 16 vCPUs (Intel Xeon).", "Together these used 2.8 vCPU-hours."]}}